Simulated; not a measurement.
{"formula": "Ca3MgZn", "space_group": "Cmcm", "property": "relaxed structure and formation energy", "method": {"name": "r²SCAN", "program": "dft", "known_error": "On alloys and other crystals with few anions or none in our tests, it missed measured formation enthalpies by 0.05 eV per atom and volumes by 1.5% on average. Its competing phases and elements may have used any of our builds. Put on one zero, their energies agreed within 0.13 meV per atom in nine of ten, but about one magnetic run in fifty ended in another state."}, "notes": ["A learned potential took the relaxation's first steps, and DFT finished it. No distortion of lower symmetry was looked for, except any that an order of spins or orbitals brings, so the crystal may be unstable against one.", "The hull is built from a list of measured and predicted phases of these elements, in the same method. Most of those were relaxed by a learned potential and then loosely by DFT, which in a few left the potential's cell as it was.", "The states at the Fermi level are averaged over about 0.1 eV.", "A label such as Ca1 counts that element's sites, in the structure's order.", "The formation energy is relative to fcc Ca, hcp Mg and hcp Zn.", "Our list of phases has no other structure of this formula, so none was compared."], "structure": {"cell": {"a": 5.397, "b": 21.077, "c": 5.392}, "sites": [["Ca", "4c", 0, 0.0691, 0.25], ["Ca", "4c", 0, 0.2497, 0.25], ["Ca", "4c", 0, 0.4295, 0.25], ["Mg", "4c", 0, 0.8408, 0.25], ["Zn", "4c", 0, 0.66, 0.25]], "relaxed_in": "r²SCAN", "before_relaxation": {"source": "a calculated one from the Alexandria database", "space_group": "Cmcm", "cell": {"a": 5.413, "b": 20.98, "c": 5.405}, "sites": [["Ca", "4c", 0, 0.0678, 0.25], ["Ca", "4c", 0, 0.2498, 0.25], ["Ca", "4c", 0, 0.4309, 0.25], ["Mg", "4c", 0, 0.8423, 0.25], ["Zn", "4c", 0, 0.6584, 0.25]]}}, "values": {"formation_energy_eV_per_atom": -0.092, "energy_above_hull_meV_per_atom": 51, "cohesive_energy_eV_per_atom": 1.98, "band_gap_eV": 0.0, "states_at_fermi_level_per_eV_per_atom": 0.8, "unenhanced_sommerfeld_coefficient_mJ_per_K2_per_mol_of_atoms": 1.89, "density_g_per_cm3": 2.27, "volume_Å3_per_atom": 30.67, "magnetic_order": "none", "dimensions_of_bonding": 3, "is_polar": false, "nearest_neighbours_Å": {"Ca–Mg": 3.28, "Ca–Zn": 3.29}, "neighbours": {"Ca1": "2 Mg at 3.30 Å, 2 Zn at 3.31 Å and 9 Ca (5 at 3.81, 2 at 3.97 and 2 at 3.99 Å)", "Ca2": "4 Zn (2 at 3.29 and 2 at 3.30 Å), 4 Mg (2 at 3.30 and 2 at 3.31 Å) and 6 Ca (1 at 3.79 and 5 at 3.81 Å)", "Ca3": "2 Mg at 3.28 Å, 2 Zn at 3.29 Å and 9 Ca at 3.79 to 4.01 Å", "Mg": "8 Ca (2 at 3.28, 4 at 3.30 and 2 at 3.31 Å) [cube]", "Zn": "8 Ca (4 at 3.29, 2 at 3.30 and 2 at 3.31 Å) [cube]"}, "shortest_distances_of_other_pairs_Å": {"Mg–Zn": 3.81}, "lowest_mixture_of_other_formulas": [{"formula": "Ca2Zn", "space_group": "I4/mmm", "share_of_atoms": 0.4, "formation_energy_eV_per_atom": -0.171, "structure_is_by_analogy": true}, {"formula": "Ca4MgZn", "space_group": "F-43m", "share_of_atoms": 0.4, "formation_energy_eV_per_atom": -0.121, "structure_is_by_analogy": true}, {"formula": "CaMg2", "space_group": "P6_3/mmc", "share_of_atoms": 0.2, "formation_energy_eV_per_atom": -0.131, "structure_is_from": "the Materials Project"}], "energy_above_that_mixture_meV_per_atom": 51}, "notes_on_the_results": {"notes": ["Weak moments appear on a coarse mesh of k-points, but not on the finest."]}, "run_times": {"relaxation_and_ground_state": ["The learned potential PET-MAD, first guess at the structure, which DFT may not use (10 atoms): 17 s on 4 vCPUs (AMD EPYC).", "r²SCAN single point, 10 runs (10 atoms): from 7 s (100 k-points, light settings) to 33 s (100 k-points, spin-polarised, light settings) on 4 vCPUs (AMD EPYC), summing to 3.5 min.", "r²SCAN single point (10 atoms, 270 k-points, spin-polarised): 22 s on 16 vCPUs (AMD EPYC).", "r²SCAN relaxation, 2 runs (10 atoms, 128 k-points, spin-polarised, 4 steps): 17 to 20 s each on 16 vCPUs (AMD EPYC).", "r²SCAN single point with band energies (10 atoms, 144 k-points, bands at 147 k-points): 17 s on 16 vCPUs (AMD EPYC).", "Together these used 35 vCPU-minutes."]}}